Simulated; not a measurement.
{"material": "amorphous SiO₂/largely crystalline HfO₂ with an oxide layer of 50% Lu and 50% Tl", "family": "dipole layers between amorphous silica and largely crystalline hafnia", "design": {"dopant": "Tl", "codopant": "Lu", "share": 50}, "added_cations_1e14_per_cm2": {"Lu": 3.63, "Tl": 3.63}, "method": "Learned potentials made this structure. NEP89 quenched the two films, and PET-MAD relaxed them, and then, with every mass set to 25 u, melted the middle of the stack at 5000 K, held it at 3200 K for 4.5 ps, cooled it to 1400 K in 9 ps and then to 100 K, and relaxed it. r²SCAN at 500 eV (PAW, Γ point, dipole correction) then relaxed it for up to 12 steps, towards 0.12 eV/Å. Atoms tagged 0 stayed where the potentials put them, and those tagged 2 moved as one body. The undoped stacks' and crystalline oxides' values were calculated beforehand in the DFT code, with the same PAW files. A threshold shift is the vacuum step of a blank, which is the same stack with a layer of HfO₂, less this stack's.", "check_against_measurements": "This method missed its check: for six elements, differences between mean shifts were 0.32 V off, where 0.25 was allowed and predicting no change gives 0.44. That supports a large change's direction, and not its size. The other quantities are unchecked. No measured shift was compared for Lu. No measured shift was compared for Tl.", "limits": "There is no silicon channel, gate metal or fixed charge, and the layer was put at the interface by hand. The potentials have no explicit long-range electrostatics. PET-MAD's energies favour large dipoles more than r²SCAN's do, so it probably exaggerates differences between layers. The slab's free faces can set its gap. The melt's height is fixed by an assumed volume for each oxide, which the added thickness mostly repeats.", "note": "This is one small glass. Its step scatters from glass to glass by 0.6 to 1.2 V, depending on the layer, so only the mean of many is a prediction. A state's shares are as the DFT code divides it among the atoms, and another division would give other shares.", "zero_of_the_shifts": "The blank only adds HfO₂ to HfO₂, which should shift nothing, yet its vacuum step lies 0.26 ± 0.05 V from that of the stack with no layer, for an unknown cause. So the zero of these shifts is unsure by about that much, and those from the blank were mostly more negative than the measured ones.", "threshold_shift_of_all_cells_V": {"mean": -0.734, "standard_error": 0.084, "cells": 125, "mean_from_the_stack_with_no_layer": -0.454}, "r2SCAN": {"vacuum_step_hafnia_less_silica_eV": -1.153, "slab_gap_eV": 3.89, "highest_filled_state_shares": {"O": 0.59, "Si": 0.03, "Hf": 0.0, "Lu": 0.0, "Tl": 0.37}, "lowest_empty_state_shares": {"O": 0.4, "Si": 0.0, "Hf": 0.52, "Lu": 0.01, "Tl": 0.07}, "threshold_shift_V": -0.124, "largest_force_left_eV_per_angstrom": 0.102, "dopants": {"Lu": {"effective_coordination_number": 4.78, "oxygen_bond_angstrom": 2.17, "share_of_its_oxygens_on_Si": 0.45, "share_of_its_oxygens_on_Hf": 0.7}, "Tl": {"effective_coordination_number": 2.74, "oxygen_bond_angstrom": 2.551, "share_of_its_oxygens_on_Si": 0.7, "share_of_its_oxygens_on_Hf": 0.3}}, "Si_O_Si_bridges": 41, "oxygens_on_one_Si": 15, "O_O_bonds": 0}, "structure_from_the_learned_potentials": {"cell_angstrom": [10.5, 10.5, 29.0], "elements": "O O O O O O Si O Si Si Si O O O O O Si Si Si O O O O O O Si Si Si O O O Si O O O O Si O O O O Si O O O O Si Si O O Si Si O O Si O O O O O Si Si Si Si O O O Si O O O Si O O Hf O O Hf Hf Hf O O O Hf O O O O Hf O O O Hf O O Hf O O O O Hf O Hf O O Hf O O O O O O Hf Hf Hf O Hf Hf O O O Hf Hf O Hf O O O Hf O Hf O O O O O O O O Hf Hf O O Hf O Lu Tl O Tl O Tl Lu O O O O Lu Lu Tl O", "tags": "0100011001001011101011011001110111101000011011110111000011000001101010102222111211211221221221212221112212222111221111111222111212112121212222111111111111111111", "positions_angstrom": [[2.609, 7.785, 8.176], [7.419, 4.539, 11.275], [5.663, 5.964, 8.393], [4.306, 8.141, 6.228], [8.296, 1.01, 6.065], [9.119, 6.223, 11.866], [7.881, 0.563, 11.048], [8.242, 5.737, 7.388], [5.286, 4.387, 8.327], [10.441, 4.022, 14.223], [10.488, 8.053, 6.342], [6.395, 3.799, 7.318], [2.87, 2.613, 11.517], [2.153, 3.563, 5.608], [5.482, 3.699, 9.745], [1.171, 9.868, 9.401], [1.897, 3.881, 11.806], [8.825, 5.439, 5.902], [1.26, 8.231, 9.052], [3.838, 4.085, 7.665], [4.538, 1.052, 10.064], [2.712, 5.088, 12.55], [0.274, 1.742, 5.898], [7.621, 2.093, 10.441], [6.389, 5.169, 15.043], [6.728, 1.001, 6.395], [0.624, 3.317, 6.142], [5.277, 5.911, 16.014], [7.832, 6.619, 9.673], [9.412, 0.113, 10.63], [6.477, 1.127, 8.023], [5.672, 0.282, 9.173], [3.907, 5.968, 14.875], [6.786, 10.168, 10.186], [5.55, 2.597, 11.974], [6.797, 8.0, 7.412], [0.384, 3.632, 9.321], [1.538, 8.068, 5.824], [9.853, 0.628, 8.092], [2.889, 5.972, 6.153], [6.051, 10.086, 5.971], [4.077, 5.007, 13.495], [0.477, 2.071, 9.81], [4.785, 4.361, 5.248], [4.115, 0.697, 12.781], [1.457, 4.361, 10.309], [4.201, 1.689, 11.538], [0.028, 0.526, 9.524], [9.567, 6.902, 5.604], [0.579, 3.584, 12.758], [6.355, 8.698, 14.951], [8.624, 5.477, 10.549], [9.976, 4.324, 5.572], [4.895, 9.647, 8.292], [7.15, 6.618, 8.205], [6.222, 2.207, 5.411], [0.828, 5.164, 14.912], [5.238, 5.598, 12.567], [7.487, 4.775, 5.139], [0.604, 3.731, 7.696], [3.409, 4.463, 6.131], [5.507, 8.925, 6.974], [6.265, 3.812, 5.697], [6.553, 3.22, 10.863], [4.266, 5.014, 17.069], [0.049, 7.833, 7.994], [8.865, 4.583, 14.234], [2.859, 7.511, 6.592], [1.365, 7.447, 10.42], [9.984, 9.557, 5.993], [7.703, 0.501, 12.612], [9.77, 0.587, 6.485], [8.923, 3.61, 21.847], [1.93, 8.861, 21.854], [7.173, 10.275, 22.332], [3.673, 1.215, 23.861], [1.936, 3.538, 17.352], [8.112, 4.865, 16.147], [3.992, 2.82, 17.547], [5.425, 2.362, 23.435], [8.978, 3.864, 17.644], [6.591, 2.088, 15.488], [3.678, 8.906, 23.812], [4.918, 1.656, 14.406], [8.779, 6.613, 16.4], [1.926, 6.139, 22.044], [7.176, 6.466, 23.856], [0.099, 4.947, 20.262], [7.175, 5.025, 22.331], [1.926, 3.611, 21.85], [5.38, 3.601, 18.953], [5.428, 3.608, 21.848], [3.674, 10.274, 22.336], [6.512, 5.759, 17.415], [8.925, 8.859, 21.85], [5.506, 5.634, 19.29], [0.176, 6.466, 23.859], [5.424, 0.888, 22.047], [7.175, 1.216, 23.857], [5.495, 1.316, 18.096], [10.437, 2.211, 17.178], [7.749, 2.196, 19.816], [8.924, 2.363, 23.432], [3.676, 3.657, 23.806], [7.254, 4.946, 20.2], [1.927, 7.61, 23.436], [1.925, 0.889, 22.046], [0.174, 1.217, 23.859], [3.677, 6.464, 23.857], [3.796, 1.667, 15.997], [6.771, 7.943, 13.62], [5.587, 10.141, 15.04], [0.175, 10.276, 22.335], [3.675, 5.025, 22.331], [8.912, 3.849, 19.713], [9.075, 8.776, 18.35], [5.829, 1.927, 19.976], [1.77, 4.024, 19.473], [6.871, 10.386, 20.254], [3.023, 2.217, 19.236], [6.204, 9.394, 17.874], [5.426, 7.611, 23.432], [1.925, 2.362, 23.434], [0.174, 8.907, 23.81], [5.423, 8.956, 19.656], [1.095, 0.674, 17.514], [6.74, 7.391, 19.422], [8.925, 0.886, 22.044], [1.959, 0.278, 19.289], [5.423, 8.86, 21.848], [7.569, 7.814, 17.572], [8.709, 1.021, 17.379], [5.426, 6.137, 22.042], [10.351, 2.732, 15.236], [7.173, 8.908, 23.807], [0.133, 2.621, 19.22], [7.175, 3.659, 23.809], [3.501, 5.037, 20.203], [0.172, 3.658, 23.806], [0.175, 5.026, 22.332], [8.926, 7.611, 23.436], [8.926, 6.138, 22.045], [0.273, 10.467, 20.267], [6.83, 0.521, 16.676], [4.248, 7.334, 19.368], [8.873, 0.091, 19.412], [3.974, 7.482, 10.899], [4.202, 3.512, 14.073], [0.48, 8.563, 16.771], [5.633, 7.559, 15.982], [0.506, 7.552, 12.605], [2.176, 5.478, 16.424], [1.654, 5.872, 18.431], [3.865, 10.285, 20.19], [1.991, 8.914, 18.704], [7.686, 9.18, 15.845], [7.244, 5.956, 13.131], [2.241, 7.257, 19.898], [9.48, 0.1, 13.98], [9.501, 4.442, 9.672]]}, "structure_after_r2SCAN": {"cell_angstrom": [10.5, 10.5, 29.0], "elements": "O O O O O O Si O Si Si Si O O O O O Si Si Si O O O O O O Si Si Si O O O Si O O O O Si O O O O Si O O O O Si Si O O Si Si O O Si O O O O O Si Si Si Si O O O Si O O O Si O O Hf O O Hf Hf Hf O O O Hf O O O O Hf O O O Hf O O Hf O O O O Hf O Hf O O Hf O O O O O O Hf Hf Hf O Hf Hf O O O Hf Hf O Hf O O O Hf O Hf O O O O O O O O Hf Hf O O Hf O Lu Tl O Tl O Tl Lu O O O O Lu Lu Tl O", "tags": "0100011001001011101011011001110111101000011011110111000011000001101010102222111211211221221221212221112212222111221111111222111212112121212222111111111111111111", "positions_angstrom": [[2.609, 7.785, 8.176], [7.53, 4.497, 11.213], [5.663, 5.964, 8.393], [4.306, 8.141, 6.228], [8.296, 1.01, 6.065], [9.229, 6.196, 11.826], [7.911, 0.557, 11.022], [8.242, 5.737, 7.388], [5.286, 4.387, 8.327], [10.667, 3.896, 14.2], [10.488, 8.053, 6.342], [6.395, 3.799, 7.318], [2.969, 2.506, 11.525], [2.153, 3.563, 5.608], [5.506, 3.703, 9.744], [1.19, 9.86, 9.382], [2.048, 3.808, 11.773], [8.825, 5.439, 5.902], [1.262, 8.223, 9.051], [3.838, 4.085, 7.665], [4.611, 1.016, 10.078], [2.913, 4.975, 12.529], [0.274, 1.742, 5.898], [7.662, 2.068, 10.368], [6.655, 5.033, 15.02], [6.728, 1.001, 6.395], [0.624, 3.317, 6.142], [5.558, 5.786, 15.987], [7.859, 6.607, 9.662], [9.456, 0.113, 10.644], [6.477, 1.127, 8.023], [5.716, 0.248, 9.169], [4.158, 5.855, 14.857], [6.851, 10.13, 10.153], [5.656, 2.565, 11.954], [6.797, 8.0, 7.412], [0.469, 3.618, 9.322], [1.538, 8.068, 5.824], [9.853, 0.628, 8.092], [2.889, 5.972, 6.153], [6.051, 10.086, 5.971], [4.28, 4.874, 13.486], [0.528, 2.054, 9.8], [4.785, 4.361, 5.248], [4.294, 0.616, 12.793], [1.604, 4.304, 10.278], [4.319, 1.626, 11.564], [0.052, 0.519, 9.514], [9.567, 6.902, 5.604], [0.726, 3.513, 12.698], [6.629, 8.57, 14.933], [8.706, 5.48, 10.508], [9.976, 4.324, 5.572], [4.895, 9.647, 8.292], [7.15, 6.618, 8.205], [6.222, 2.207, 5.411], [1.08, 5.013, 14.886], [5.437, 5.464, 12.559], [7.487, 4.775, 5.139], [0.604, 3.731, 7.696], [3.409, 4.463, 6.131], [5.507, 8.925, 6.974], [6.265, 3.812, 5.697], [6.618, 3.208, 10.817], [4.578, 4.838, 17.01], [0.049, 7.833, 7.994], [9.1, 4.445, 14.216], [2.859, 7.511, 6.592], [1.351, 7.426, 10.41], [9.984, 9.557, 5.993], [7.708, 0.551, 12.59], [9.77, 0.587, 6.485], [9.337, 3.434, 21.8], [2.344, 8.685, 21.807], [7.587, 10.099, 22.285], [4.087, 1.039, 23.814], [2.264, 3.358, 17.302], [8.382, 4.719, 16.144], [4.376, 2.682, 17.5], [5.839, 2.186, 23.388], [9.338, 3.731, 17.601], [6.89, 1.986, 15.476], [4.093, 8.73, 23.765], [5.23, 1.532, 14.374], [9.101, 6.447, 16.377], [2.34, 5.963, 21.997], [7.59, 6.29, 23.809], [0.498, 4.789, 20.221], [7.589, 4.849, 22.284], [2.34, 3.435, 21.803], [5.767, 3.454, 18.912], [5.842, 3.432, 21.801], [4.088, 10.098, 22.289], [6.806, 5.634, 17.379], [9.339, 8.683, 21.803], [5.899, 5.484, 19.281], [0.59, 6.289, 23.812], [5.838, 0.712, 22.0], [7.589, 1.04, 23.81], [5.868, 1.177, 18.062], [10.79, 2.081, 17.119], [8.121, 2.054, 19.782], [9.338, 2.186, 23.385], [4.09, 3.481, 23.759], [7.657, 4.801, 20.157], [2.341, 7.434, 23.389], [2.34, 0.713, 21.999], [0.588, 1.041, 23.812], [4.091, 6.288, 23.81], [4.149, 1.493, 15.985], [7.032, 7.831, 13.593], [5.894, 10.029, 15.018], [0.589, 10.1, 22.288], [4.09, 4.849, 22.284], [9.303, 3.694, 19.668], [9.449, 8.688, 18.289], [6.201, 1.77, 19.938], [2.153, 3.861, 19.422], [7.282, 10.223, 20.205], [3.396, 2.061, 19.177], [6.558, 9.253, 17.826], [5.84, 7.435, 23.385], [2.339, 2.186, 23.387], [0.588, 8.731, 23.763], [5.823, 8.802, 19.611], [1.428, 0.522, 17.481], [7.144, 7.249, 19.382], [9.339, 0.71, 21.997], [2.358, 0.116, 19.232], [5.838, 8.683, 21.801], [7.967, 7.702, 17.537], [9.058, 0.901, 17.314], [5.84, 5.961, 21.995], [10.633, 2.572, 15.17], [7.587, 8.732, 23.76], [0.479, 2.456, 19.175], [7.589, 3.483, 23.762], [3.885, 4.863, 20.155], [0.586, 3.482, 23.759], [0.589, 4.85, 22.285], [9.34, 7.435, 23.388], [9.34, 5.962, 21.998], [0.687, 10.297, 20.22], [7.169, 0.397, 16.638], [4.64, 7.177, 19.363], [9.282, 0.008, 19.367], [3.99, 7.229, 10.827], [4.397, 3.386, 14.092], [0.901, 8.574, 16.682], [5.896, 7.434, 15.949], [0.606, 7.496, 12.628], [2.474, 5.297, 16.371], [2.035, 5.705, 18.385], [4.288, 10.162, 20.141], [2.418, 8.76, 18.644], [7.992, 9.032, 15.792], [7.442, 5.832, 13.125], [2.619, 7.09, 19.85], [9.623, 0.04, 13.783], [9.614, 4.463, 9.656]]}, "run_times": ["melt and quench of 2 cells with the learned potential PET-MAD, 64 runs (160 atoms): 1,968 to 5,215 s each on 4 vCPUs (AMD EPYC, Intel Xeon).", "r²SCAN relaxation, 125 runs (160 atoms): 128 to 1,288 s each on 16 vCPUs (AMD EPYC, Intel Xeon).", "HSE06 single point, 4 runs (160 atoms): 514 to 918 s each on 16 vCPUs (AMD EPYC, Intel Xeon)."]}